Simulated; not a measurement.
{"formula": "Se", "space_group": "P3_121", "property": "point defect", "of": {"defect": "interstitial Se"}, "method": {"name": "r²SCAN+rVV10 supercell at one k-point, searched from several starting structures in PBEsol, corrected for its size, and set against HSE06's band edges", "program": "VASP 6.6.1, with our DFT code for the band edges and the permittivity, and pydefect 0.10.1 for the correction", "known_error": "This sort of defect wasn't checked systematically, but donors' levels deeper than 0.1 eV were 0.4 eV from measured ones on average, and anion vacancies' 0.6 eV; formation energies were 0.5 eV off for Schottky and Frenkel pairs, nearly all in halides, and a like calculation of neutral oxygen vacancies was 0.8 eV off."}, "notes": ["Charges from 0 to −2 were calculated, in a supercell of 54 atoms whose images lie 12.5 Å apart. There, at one mean-value k-point, away from Γ, VASP relaxed seven defect structures with PBEsol, and then, with r²SCAN+rVV10, the best at each charge that the defect held. A relaxation stops, often at its first step in the second functional, once it is predicted to gain under 4 meV more in the first or 8 meV in the second, and that gain is counted. One that runs out of steps may have up to 50 meV left. The size correction (after Kumagai and Oba) uses a static permittivity of 9.9 to 15.6 by axis.", "Each charge's spin was chosen in PBEsol, at a k-point that splits degenerate levels, so a higher one may be the true one. Only the nearest neighbours are listed, so longer bonds may be left out."], "caution": "Some of these results are doubtful; see the notes after them.", "structure": {"cell": {"a": 4.299, "c": 5.036}, "sites": [["Se", "3a", 0.2282, 0, "1/3"]], "relaxed_in": "r²SCAN+rVV10", "starting_structure": "a measured one from the Crystallography Open Database"}, "values": {"host_band_gap_eV": 1.57, "stable_charges": [0], "further_charges_may_be_stable": true, "transition_levels": [], "formation_energy_with_fermi_level_at_valence_band_top_eV": {"0": 0.94}, "formation_energy_with_fermi_level_in_mid_gap_eV": 0.94, "growth_for_these_energies": {"favours_the_defect": "most", "chemical_potentials_from_elements_at_0_K_eV": {"Se": 0.0}, "in_equilibrium_with": ["elemental Se"]}}, "ground_state": {"method": "r²SCAN+rVV10", "program": "our DFT code", "energy_above_hull_meV_per_atom": 0, "magnetic_order": "none"}, "notes_on_the_results": {"notes": ["Aligned by the mean electrostatic potential, HSE06's valence-band top lies 0.20 eV below r²SCAN+rVV10's, and its conduction-band bottom 0.31 eV above r²SCAN+rVV10's, whose gap is 1.06 eV with the supercell's settings. Unless it is said below, a deep level stays put while those edges move, so its depth changes by that edge's shift.", "At a charge of −1, with one unpaired electron and 65% of the atoms' spin on four Se, it has 2 Se at 2.29 to 2.74 Å, and one Se atom has moved 1.4 Å away from it. At a charge of 0, it has 2 Se at 2.30 to 2.40 Å, and one Se atom has moved 1.3 Å away from it.", "No run was made at a positive charge, since the search stops where PBEsol shows no level of the defect's own for more holes, so such a state isn't ruled out.", "The energy at a charge of −1 turns on whether one of its orbitals shifts with a band edge from r²SCAN to HSE06, so neither that nor its levels are settled. Whether a charge more negative than 0 is stable isn't known, since that turns on an energy that this method can't give.", "These numbers aren't settled, and are only for information. With the Fermi level at the valence-band top, the formation energy came out at 2.43 eV at a charge of −1 and 4.80 eV at −2. Counted from the valence-band top, the runs put the level (0/−1) at 1.49 eV.", "The remaining notes are on the crystal's structure and ground state.", "At its size, the gap in r²SCAN+rVV10 is typically 20 to 40% too narrow, by our tests, and can be under half the real one."]}, "run_times": {"this_property": ["Our DFT code, r²SCAN single point, 2 runs (3 atoms): 6 s (135 k-points) and 7 s (486 k-points) on 4 vCPUs (AMD EPYC).", "Our DFT code, r²SCAN single point with band energies, 6 runs (3 atoms): from 5 s (135 k-points, bands at 32 k-points) to 8 s (135 k-points, bands at 106 k-points) on 4 vCPUs (AMD EPYC), summing to 39 s.", "Our DFT code, HSE06 single point with band energies (3 atoms, 243 k-points, bands at 5 k-points): 43 s on 16 vCPUs (AMD EPYC).", "Our DFT code, r²SCAN DFPT Γ-point phonons, permittivity and Born charges with their ground state (3 atoms, 288 k-points, 12×12×12 k-mesh for the density and further k-points of its own for the field's response): 79 s on 4 vCPUs (AMD EPYC).", "pydefect, finite-size charge corrections, 5 runs: 2 to 3 s each on 4 vCPUs (AMD EPYC), summing to 13 s.", "Its runs, timed or not, include those on the perfect crystal, and any on an element, but not those behind its hull of competing phases."]}}